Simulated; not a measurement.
{"formula": "C19H9F6O3P", "space_group": "R-3c", "property": "point defect", "of": {"defect": "H vacancy", "site": ["H", "18e", 0.4077, 0, 0.25]}, "method": {"name": "r²SCAN+rVV10 supercell at one k-point, searched from several starting structures in PBEsol, corrected for its size, and set against HSE06's band edges", "program": "VASP 6.6.1, with our DFT code for the band edges and the permittivity, our DFT code for the search for higher spins, and pydefect 0.10.1 for the correction"}, "notes": ["Charges from +3 to −1 were calculated, in a supercell of 76 atoms whose images lie 9.2 Å apart. There, at one mean-value k-point, away from Γ, VASP relaxed nine defect structures with PBEsol, and then, with r²SCAN+rVV10, the best at each charge that the defect held. A relaxation stops, often at its first step in the second functional, once it is predicted to gain under 4 meV more in the first or 8 meV in the second, and that gain is counted. One that runs out of steps may have up to 50 meV left. The size correction (after Kumagai and Oba) uses a static permittivity of 2.9 to 4.7 by axis.", "The remaining notes are on the crystal's structure and ground state.", "In a crystal of molecules, the gap in r²SCAN+rVV10 was typically 35 to 45% narrower than by G₀W₀ in our tests."], "caution": "Some of these results are doubtful; see the notes after them.", "values": {"host_band_gap_eV": 2.58, "stable_charges": [0], "further_charges_may_be_stable": true, "transition_levels": [], "formation_energy_with_fermi_level_at_valence_band_top_eV": {"0": null}, "formation_energy_with_fermi_level_in_mid_gap_eV": null, "growth_for_these_energies": {"chemical_potentials_from_elements_at_0_K_eV": {"H": -0.32}, "in_equilibrium_with": ["the phases into which the crystal would decompose, in its place", "elemental C", "solid CH₄ from the Materials Project"]}, "unpaired_electrons": {"0": null}}, "structure": {"cell": {"a": 12.756, "c": 16.429}, "sites": [["C", "6a", 0, 0, 0.25], ["C", "18e", 0.1088, 0, 0.25], ["C", "18e", 0.3227, 0, 0.25], ["C", "36f", 0.0067, 0.4513, 0.9122], ["C", "36f", 0.1075, 0.2181, 0.7481], ["H", "18e", 0.4077, 0, 0.25], ["H", "36f", 0.0783, 0.5289, 0.5914], ["P", "6b", 0, 0, 0], ["O", "18e", 0.7828, 0, 0.25], ["F", "36f", 0.0511, 0.1192, 0.057]], "relaxed_in": "r²SCAN+rVV10", "starting_structure": "a measured one from the Crystallography Open Database"}, "ground_state": {"method": "r²SCAN+rVV10", "program": "our DFT code", "energy_above_hull_meV_per_atom": 194, "magnetic_order": "none"}, "notes_on_the_results": {"notes": ["Aligned by the mean electrostatic potential, HSE06's valence-band top lies 0.34 eV below r²SCAN+rVV10's, and its conduction-band bottom 0.24 eV above r²SCAN+rVV10's, whose gap is 2.00 eV with the supercell's settings. Unless it is said below, a deep level stays put while those edges move, so its depth changes by that edge's shift.", "The defect seems to be neutral at every Fermi level, with no level in the gap. It isn't known whether the defect can turn negative.", "At a charge of 0, with one unpaired electron and 71% of the atoms' spin on one C, its nearest C (at first 1.08 Å away) moves about 0.1 Å outwards.", "By these energies the crystal can't form from F₂, H₂ and O₂ at 1000 K and 1 bar (−1.09 eV for F, −0.71 eV for H and −1.10 eV for O), so, of the growths that its competing phases allow, the one that needs the least of those gases is taken, whether or not it is the best. These energies put the crystal 194 meV per atom above its competing phases of other formulas, so it is taken as level with them, which narrows the chemical potentials' range or fixes them.", "Where a closed shell's last filled and first empty orbitals lay close in energy and were at least partly localised, our DFT code relaxed it in r²SCAN+rVV10 both without spin and as a triplet. For the charge of +1, where they lay 0.25 eV apart, the triplet puts a hole into the valence band, and so isn't counted as a state of the defect; its total energy is 0.49 eV lower than the closed shell's. With the true, wider gap the defect might hold such a triplet, so the spin at +1 is unsure in r²SCAN+rVV10. For the charge of −1, where they lay 0.15 eV apart, the triplet puts an electron into the conduction band, and so isn't counted as a state of the defect; its total energy is 0.25 eV lower than the closed shell's. With the true, wider gap the defect might hold such a triplet, so the spin at −1 is unsure in r²SCAN+rVV10. No state with opposed spins and no net moment was sought.", "For the charge of +1 and −1 the higher spin is passed over only for how its spread carriers are counted. With the true, wider gap the defect might hold them otherwise than in r²SCAN+rVV10, and that spin might then be the lower. So the energy at a charge of +1 or −1 turns on that, and isn't settled.", "It didn't settle on every site, so a lower one may have been missed.", "No growth is in equilibrium with so unstable a crystal. Its own atoms' chemical potentials are on average 0.19 eV higher than those that are used, and one element's may be many times that, which would shift the formation energies, but not the levels.", "In our runs such a defect very seldom keeps an odd electron at every Fermi level, so another stable charge and its level may well have been missed. HSE06 often makes so wide a gap too narrow, by a few tenths of an eV or, in the widest, by over 2 eV, so levels may lie further from one edge or both than is given, and one just inside the true gap may be missed. The edges' error also passes into the formation energies of charged states, and of those with a shallow or localised carrier.", "At some charges this defect may have a lower structure than the one that is described here, on this site or another. So the values that this is likeliest to change aren't given, and the others are for the structures that were found.", "The remaining notes are on the crystal's structure and ground state.", "Its volume ends 5% smaller than in the measured structure from which it began. The calculation leaves out thermal and zero-point expansion."], "on_the_method": {"known_error": "This sort of defect wasn't checked systematically, but donors' levels deeper than 0.1 eV were 0.4 eV from measured ones on average, and anion vacancies' 0.6 eV; formation energies were 0.5 eV off for Schottky and Frenkel pairs, nearly all in halides, and a like calculation of neutral oxygen vacancies was 0.8 eV off."}}, "run_times": {"this_property": ["Our DFT code, r²SCAN single point, 2 runs (76 atoms): 17 s (54 k-points) and 19 s (3×3×3 k-mesh) on 16 vCPUs (Intel Xeon).", "Our DFT code, r²SCAN single point with band energies, 3 runs (76 atoms): from 14 s (32 k-points, bands at 4 k-points) to 22 s (3×3×3 k-mesh, bands at 24 k-points) on 16 vCPUs (Intel Xeon), summing to 57 s.", "Our DFT code, HSE06 single point (76 atoms, 3×3×3 k-mesh): 2.5 min on 32 vCPUs (Intel Xeon).", "Our DFT code, r²SCAN DFPT Γ-point phonons, permittivity and Born charges with their ground state (76 atoms, 3×3×3 k-mesh, further k-points of its own for the field's response): 5.1 min on 16 vCPUs (Intel Xeon).", "pydefect, finite-size charge corrections, 10 runs: 2 to 3 s each on 4 vCPUs (AMD EPYC), summing to 28 s.", "Our DFT code, r²SCAN+rVV10 relaxation of a supercell's atoms, to compare its spins, 4 runs (75 atoms, 1 k-point): from 48 s (3 steps) to 6.7 min (spin-polarised, 7 steps) on 4 vCPUs (Intel Xeon), summing to 13 min.", "Its runs, timed or not, include those on the perfect crystal, and any on an element, but not those behind its hull of competing phases."]}}